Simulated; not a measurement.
{"formula": "Mn5GaSe8", "space_group": "F-43m", "property": "relaxed structure and formation energy", "method": {"name": "r²SCAN", "program": "dft", "known_error": "On magnetic metals in our tests, it missed measured formation enthalpies by 0.08 eV per atom and volumes by 2% on average. Its competing phases and elements may have used any of our builds. Put on one zero, their energies agreed within 0.13 meV per atom in nine of ten, but about one magnetic run in fifty ended in another state."}, "notes": ["A learned potential took the relaxation's first steps, and DFT finished it. No distortion of lower symmetry was looked for, except any that an order of spins or orbitals brings, so the crystal may be unstable against one.", "The hull is built from a list of measured and predicted phases of these elements, in the same method. Most of those were relaxed by a learned potential and then loosely by DFT, which in a few left the potential's cell as it was.", "In our tests the cohesive energies of 22 transition metals missed by 0.4 eV per atom on average, and a compound carries its elements' errors in proportion.", "The states at the Fermi level are averaged over about 0.1 eV.", "A label such as Mn1 counts that element's sites, in the structure's order.", "Our list of phases has no other structure of this formula, so none was compared.", "Without a U, r²SCAN can turn an insulating sulfide or selenide with moments into a metal, as r²SCAN did GaV₄S₈ in our tests, though most such metals had no gap in HSE06 either.", "r²SCAN can give a metal moments that are too large, or that the real one lacks, and can choose the wrong order.", "r²SCAN's large moments on Mn made several metals' volumes over 5% too large in our tests."], "caution": "Some of these results are doubtful; see the notes after them.", "values": {"formation_energy_eV_per_atom": -0.785, "energy_above_hull_meV_per_atom": 32, "cohesive_energy_eV_per_atom": 3.59, "band_gap_eV": 0.0, "states_at_fermi_level_per_eV_per_atom": 0.32, "unenhanced_sommerfeld_coefficient_mJ_per_K2_per_mol_of_atoms": 0.75, "density_g_per_cm3": 5.23, "volume_Å3_per_atom": 22.15, "magnetic_order": "ferrimagnetic", "kind_of_order_is_decided_in_this_method": true, "net_moment_μB_per_formula_unit": 11.99, "dimensions_of_bonding": 3, "is_polar": false, "nearest_neighbours_Å": {"Ga–Se": 2.46, "Mn–Se": 2.48}, "neighbours": {"Mn1": "4 Se at 2.48 Å [MnSe₄ tetrahedron]", "Mn2": "6 Se (3 at 2.57 and 3 at 2.64 Å) [MnSe₆ octahedron, angles 85 to 94°]", "Ga": "4 Se at 2.46 Å [GaSe₄ tetrahedron]", "Se1": "1 Ga at 2.46 Å and 3 Mn at 2.64 Å", "Se2": "4 Mn (1 at 2.48 and 3 at 2.57 Å)"}, "shortest_distances_of_other_pairs_Å": {"Mn–Mn": 3.71}, "lowest_mixture_of_other_formulas": [{"formula": "MnSe", "space_group": "F-43m", "share_of_atoms": 0.429, "formation_energy_eV_per_atom": -0.94, "structure_is_from": "the Materials Project"}, {"formula": "MnSe2", "space_group": "P-3m1", "share_of_atoms": 0.321, "formation_energy_eV_per_atom": -0.675, "structure_is_by_analogy": true}, {"formula": "MnGa2Se4", "space_group": "I-4", "share_of_atoms": 0.25, "formation_energy_eV_per_atom": -0.787, "structure_is_from": "the Materials Project"}], "energy_above_that_mixture_meV_per_atom": 32}, "structure": {"cell": {"a": 10.745}, "sites": [["Mn", "4a", 0, 0, 0], ["Mn", "16e", 0.6279, 0.6279, 0.6279], ["Ga", "4c", 0.25, 0.25, 0.25], ["Se", "16e", 0.3824, 0.3824, 0.3824], ["Se", "16e", 0.8667, 0.8667, 0.8667]], "relaxed_in": "r²SCAN", "before_relaxation": {"source": "a calculated one from the Alexandria database", "space_group": "F-43m", "cell": {"a": 10.793}, "sites": [["Mn", "4a", 0, 0, 0], ["Mn", "16e", 0.6261, 0.6261, 0.6261], ["Ga", "4c", 0.25, 0.25, 0.25], ["Se", "16e", 0.3841, 0.3841, 0.3841], ["Se", "16e", 0.8669, 0.8669, 0.8669]]}}, "notes_on_the_results": {"notes": ["Through its 4 Se, Mn1 shares corners with 12 Mn (Mn–Se–Mn 123°). Through its 6 Se, Mn2 shares edges with 6 Mn, and corners with 3 Mn (Mn–Se–Mn 123°) and 3 Ga. Through its 4 Se, Ga shares corners with 12 Mn.", "The formation energy is relative to antiferromagnetic δ-Mn (lower in r²SCAN than its usual form), α-Ga and trigonal Se.", "The MnSe in the mixture lies 40 meV per atom below its usual form, which is in space group Fm-3m (COD 1541251).", "The MnSe₂ in the mixture lies 46 meV per atom below a measured form, which is in space group Pa-3 (COD 1010097).", "The relaxed crystal is itself among the listed phases, one from Alexandria.", "The Mn ions lie on a symmetry axis and, by a rough count from the net moment, may have their d level partly filled, and no run started from a Jahn–Teller distortion that alternates from ion to ion. So r²SCAN could have missed a gap that needs such a distortion, or an order of the orbitals or charges."]}, "run_times": {"relaxation_and_ground_state": ["The learned potential PET-OMat, first guess at the structure, which DFT may not use (14 atoms): 9 s on 4 vCPUs (AMD EPYC).", "r²SCAN single point, 6 runs (14 atoms, spin-polarised): from 16 s (3×3×3 k-mesh) to 33 s (5×5×5 k-mesh, light settings) on 4 vCPUs (AMD EPYC), summing to 2.5 min.", "r²SCAN single point, 9 runs (spin-polarised): from 16 s (14 atoms, 5×5×5 k-mesh, light settings) to 49 s (28 atoms, 108 k-points, light settings) on 16 vCPUs (AMD EPYC), summing to 4.3 min.", "r²SCAN relaxation, 2 runs (14 atoms, 5×5×5 k-mesh, spin-polarised, 5 steps): 20 s each on 16 vCPUs (AMD EPYC).", "r²SCAN single point with band energies, 3 runs (14 atoms, 7×7×7 k-mesh, spin-polarised): from 19 s (bands at 2 k-points) to 28 s (bands at 47 k-points) on 16 vCPUs (AMD EPYC), summing to 66 s.", "Together these used 1.8 vCPU-hours."]}}